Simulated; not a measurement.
{"formula": "InGa7Sb8", "space_group": "F-43m", "property": "vacancy", "of": {"defect": "Ga vacancy", "site": ["Ga", "24g", 0.0002, 0.25, 0.25], "charge": 0}, "method": {"name": "r²SCAN+rVV10 supercell, relaxed in a fixed cell", "program": "dft", "known_error": "In 25 pure metals the vacancy's energy was 0.3 eV from the measured one on average and up to 1.1 eV off, and five vacancies other than O's in compounds with a gap were 0.2 to 1.1 eV too low; no alloy or metallic compound was checked, and of magnetic compounds only two oxides, whose O vacancies were 0.3 and 0.9 eV too high."}, "notes": ["It is in a supercell of 64 atoms that repeats every 12.3 Å.", "In the compound the chemical potential of Ga is at most its element's, and wherever it is lower, the vacancy costs less by as much.", "The search can miss a lower form, in which a neighbouring anion moves into the empty site. Our studies of charges, which also began from that form, put 8 of 47 such vacancies 0.3 to 1.2 eV lower when neutral.", "This functional tends to spread holes that may really be localised, with a distortion and a deep level, and no starting structure was made to localise a single one.", "Only the neutral defect was calculated, though in a crystal with a gap a charged one may cost less.", "An element's sites are numbered in the order in which the structure lists them.", "The values leave out spin–orbit coupling.", "The remaining notes are on the crystal's structure and ground state.", "With spin–orbit coupling a gap in r²SCAN+rVV10 is usually too narrow, so it needn't be nearer the real one than the gap without."], "caution": "Some of these results are doubtful; see the notes after them.", "structure": {"cell": {"a": 12.317}, "sites": [["In", "4a", 0, 0, 0], ["Ga", "4b", 0.5, 0.5, 0.5], ["Ga", "24g", 0.0002, 0.25, 0.25], ["Sb", "16e", 0.375, 0.375, 0.375], ["Sb", "16e", 0.8707, 0.8707, 0.8707]], "relaxed_in": "r²SCAN+rVV10", "starting_structure": "an ordered model of a disordered alloy, made by putting other elements into a structure from the Materials Project or the Crystallography Open Database and relaxing it with the learned potential PET-OMat"}, "values": {"formation_energy_with_its_atom_put_in_its_element_eV": 1.97, "the_same_with_no_atom_moved_eV": 2.65, "element_as": "α-Ga (space group Cmce)", "change_of_net_moment_muB": null}, "ground_state": {"method": "r²SCAN+rVV10", "program": "dft", "energy_above_hull_meV_per_atom": 10, "magnetic_order": "none"}, "notes_on_the_results": {"notes": ["Of the sites that DFT relaxed, the cheapest is Ga2.", "Relaxing moves the nearest atoms: 4 Sb by 0.27 to 0.38 Å inwards. The only distance that shortens by 0.4 Å or more, to under 3.6 Å, is Sb–Sb, from 4.21 to 3.48 Å.", "It has no moment in this cell, where both spins share an odd number of electrons equally, though a lone vacancy would have at least one unpaired. The crystal's gap in r²SCAN+rVV10 is 0.26 eV, and the vacancy leaves 3.0 holes in the valence band or near it. Electrons or holes crowd the band of so small a cell, and an estimate of that, 0.28 eV, has been taken off the energy. Even so, the vacancy's energy can lie 0.5 eV from a lone one's.", "A learned potential (PET-OMat) gave DFT its first guesses, and found no other low minimum by pushing the atoms around this vacancy. From the undistorted crystal, DFT reached the same energy. Four further starting structures for DFT had a new bond between two of the vacancy's anions. Those gave no clearly lower form. Also relaxed: Ga1, 0.05 eV higher (its largest move is Sb's 0.31 Å).", "The remaining notes are on the crystal's structure and ground state.", "In r²SCAN+rVV10, a gap as narrow as this crystal's is often half the real one, or less."]}, "run_times": {"this_property": ["The learned potential PET-OMat, relaxations of a supercell with a vacancy (63 atoms, 2 defect positions): 48 s on 16 vCPUs (AMD EPYC).", "r²SCAN+rVV10 relaxation in a fixed cell, 9 runs (2×2×2 k-mesh): from 40 s (63 atoms, 4 steps) to 98 s (63 atoms, 7 steps) on 16 vCPUs (AMD EPYC), summing to 10 min.", "r²SCAN+rVV10 single point, 20 runs (63 atoms): from 25 s (2×2×2 k-mesh) to 1.9 min (2×2×2 k-mesh, spin-polarised) on 16 vCPUs (AMD EPYC), summing to 24 min.", "r²SCAN+rVV10 single point, 2 runs (16 atoms): 15 s (32 k-points) and 22 s (108 k-points) on 4 vCPUs (AMD EPYC).", "Together these used 9.4 vCPU-hours.", "Its runs, timed or not, include those on the perfect crystal, but not any shared ones behind its element's energy."]}}